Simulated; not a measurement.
{"reaction": "In(OSiMe3)3 → In(OSiMe3)2 + OSiMe3", "what": "Loss of OSiMe3 from tris(trimethylsiloxo)indium as a radical, in the gas", "ligands": {"OSiMe3": "trimethylsiloxo"}, "about": "Each species is calculated as one uncharged molecule in vacuum, in its lowest form found, whatever its form in a real solid, liquid or vapour. Molecules are chosen to fill series, and some have never been made.", "series": ["Loss of OSiMe3 from M(OSiMe3)3 as a radical, in the gas", "Loss of X from InX3 as a radical, in the gas", "Loss of OSiMe3 from In(OSiMe3)Z2 as a radical, in the gas"], "method": {"program": "The DFT code, in Gaussian basis sets, with all electrons and scalar relativity (X2C).", "structures": "Shapes, conformers and spins were searched with the learned potential OrbMol-v2. The lowest few of each spin were then relaxed in PBE0-D3(BJ), which also gave the harmonic vibrations. That used x2c-TZVPPall on C and H, and the energies' basis on other atoms.", "energies": "Single points on those structures, each with a search for lower electronic states, in x2c-TZVPPall (quadruple zeta from K on) with added diffuse functions, and with no counterpoise correction. Open shells are unrestricted, and so is a singlet where that lowers it. Each species has the spin that is lowest in ωB97M-V, which is the main method. ωB97M(2) is a double hybrid.", "CCSD(T)": "On restricted Hartree–Fock orbitals, in x2c-TZVPPall, plus MP2's change on going to x2c-QZVPPall with added diffuse functions. Hf to Hg instead have cc-pwCVTZ-PP and cc-pwCVQZ-PP, with core potentials. The valence is correlated, with any shells just under it, and the rest is frozen. It isn't extrapolated to a complete basis.", "thermal_terms": "An ideal gas at 1 bar, of rigid rotors with PBE0-D3(BJ)'s unscaled harmonic vibrations. The entropy of modes under about 100 cm⁻¹ is damped by Grimme's formula. Only one conformer counts, so entropies and free energies of floppy molecules are rough. All the methods share these terms, and the spin–orbit shift.", "charges_and_bond_orders": "Intrinsic charges and spin populations come from the DFT code's own form of intrinsic atomic orbitals, and bond orders are Wiberg–Mayer indices in similar orbitals.", "spin_orbit_coupling": "Its shift is that of self-consistent two-component PBE0, in a triple-zeta basis with spin–orbit core potentials on heavy atoms. A light degenerate radical has its first-order lowering instead, and a free F, Cl or Br atom has its hydride's shift plus that lowering (an atom's from the DFT code's built-in PBE atom)."}, "check_against_measurements": "This reaction counts as unchecked, as the check had too few cases like it. On 36 measured main-group bond enthalpies (nearly all to H, halogens or alkyls, and none of them to Ga or In), ωB97M-V is off by a mean of 10 kJ/mol (3.1%), and passes the marks that were set beforehand.", "check_of_the_search": "Of 139 random reactions that were searched again, with 2.5 times the effort and other random starts, 0 of 263 species and 2 of 32 saddles came out over 4 kJ/mol lower. The largest fall in a barrier was 41 kJ/mol (13%). The reaction enthalpies moved by a mean of 0.1 kJ/mol (0.04%). That leaves out 1 whose repeat hadn't ended.", "products_less_reactants": {"enthalpy_at_298_K_kJ_per_mol": {"ωB97M-V": 369.8, "PBE0-D3(BJ)": 351.4, "r²SCAN-D4": 343.3, "ωB97M(2)": 376.1, "CCSD(T)": 379.3}, "agreement": "The 5 values agree on its sign. They span 36 kJ/mol, or 10% of ωB97M-V's.", "its_parts_kJ_per_mol": {"ωB97M-V electronic energy": 378.4, "spin–orbit shift": -0.7, "PBE0-D3(BJ) zero-point energy": -8.0, "heating to 298 K": 0.1}, "PBE0-D3(BJ)_entropy_at_298_K_J_per_mol_K": 207, "ωB97M-V_Gibbs_energy_at_1_bar_kJ_per_mol": {"298 K": 308, "500 K": 263, "700 K": 218}, "D3(BJ)_dispersion's_part_of_PBE0's_value_kJ_per_mol": 15.0}, "the_broken_bond_in_PBE0-D3(BJ)": {"ligand": "OSiMe3", "distances_Å": {"In–O": 1.961}, "bond_order": 0.78, "relaxed_force_constant_N_per_m": 312, "ligand's_intrinsic_charge_e": -0.46, "ligand's_Bader_charge_e": -0.63, "electronic_energy_to_part_the_unrelaxed_fragments_kJ_per_mol": 369, "their_relaxation_afterwards_kJ_per_mol": {"the rest": -6, "the ligand": -4}}, "ceilings_on_the_rate": {"method": "A rough ceiling, as no path was searched: the equilibrium constant, times the rate at which the two products would rejoin if every collision of hard spheres 5 Å across did so, and at most kT/h. A barrier to rejoining, a change of spin or the need to line up makes the real rate lower, perhaps by powers of ten. It's the forward rate alone, in the high-pressure limit, so a small molecule at a reactor's pressure can be far slower, and a surface far faster. The rates aren't checked against measurements, and an error of 10 kJ/mol changes one 8-fold at 300 °C. The methods share their entropies, whose error can be tenfold too, and isn't in the spread.", "200 °C": {"log10_of_the_rate_per_s": {"ωB97M-V": -20.0, "PBE0-D3(BJ)": -18.0, "r²SCAN-D4": -17.1, "ωB97M(2)": -20.7, "CCSD(T)": -21.1}, "spread_across_methods_in_powers_of_ten": 4.0, "in_ωB97M-V": {"set_by": "the products' parting", "ΔH_kJ_per_mol": 368, "log10_of_the_prefactor_of_exp(−ΔH/RT)_per_s": 20.6}}, "300 °C": {"log10_of_the_rate_per_s": {"ωB97M-V": -12.8, "PBE0-D3(BJ)": -11.2, "r²SCAN-D4": -10.4, "ωB97M(2)": -13.4, "CCSD(T)": -13.7}, "spread_across_methods_in_powers_of_ten": 3.3, "in_ωB97M-V": {"set_by": "the products' parting", "ΔH_kJ_per_mol": 367, "log10_of_the_prefactor_of_exp(−ΔH/RT)_per_s": 20.6}}, "400 °C": {"log10_of_the_rate_per_s": {"ωB97M-V": -7.8, "PBE0-D3(BJ)": -6.4, "r²SCAN-D4": -5.7, "ωB97M(2)": -8.3, "CCSD(T)": -8.5}, "spread_across_methods_in_powers_of_ten": 2.8, "in_ωB97M-V": {"set_by": "the products' parting", "ΔH_kJ_per_mol": 365, "log10_of_the_prefactor_of_exp(−ΔH/RT)_per_s": 20.6}}}, "species": [{"species": "In(OSiMe3)3", "name": "tris(trimethylsiloxo)indium", "formula": "C9H27InO3Si3", "spin": "singlet", "starts_relaxed": {"by the learned potential": 48, "by DFT, until clearly higher": 2}, "in_PBE0-D3(BJ)": {"bonds_to_the_centre": [{"ligand": "OSiMe3", "count": 3, "distances_Å": {"In–O": 1.961}, "bond_order": 0.78, "relaxed_force_constant_N_per_m": 312, "ligand's_intrinsic_charge_e": -0.46}], "angles_degrees": {"O–In–O": [120]}, "centre's_charge_e": {"intrinsic": 1.37, "Bader": 1.89}, "dipole_moment_D": 0.01, "highest_filled_level_eV": -7.84, "orbital_gap_eV": 6.03, "zero_point_energy_kJ_per_mol": 904.8, "entropy_at_298_K_J_per_mol_K": 783, "strongest_harmonic_infrared_bands_[cm⁻¹,km/mol]": [[517, 104], [760, 145], [860, 561], [923, 1855], [1273, 372]], "atoms_Å": "In 0.000 0.000 0.000; C 0.867 4.368 1.687; Si 1.422 2.794 0.854; C 2.138 3.157 -0.836; C 2.710 1.914 1.887; O 0.091 1.832 0.695; H 0.439 4.158 2.670; H 1.703 5.058 1.823; H 0.105 4.875 1.091; H 1.400 3.642 -1.480; H 3.006 3.817 -0.766; H 2.465 2.235 -1.325; H 3.020 0.982 1.406; H 2.324 1.674 2.881; H 3.604 2.530 2.017; C 1.195 -3.662 0.091; Si 1.780 -2.437 -1.198; C 0.730 -2.623 -2.736; C 3.584 -2.702 -1.591; O 1.631 -0.903 -0.609; H 1.768 -3.565 1.016; H 0.138 -3.502 0.325; H 1.300 -4.691 -0.262; H 0.821 -3.626 -3.160; H -0.326 -2.458 -2.505; H 1.027 -1.906 -3.505; H 3.929 -1.981 -2.334; H 3.756 -3.706 -1.988; H 4.198 -2.583 -0.696; C -3.609 1.176 -0.629; Si -3.207 -0.360 0.360; C -3.187 0.074 2.180; C -4.444 -1.714 0.015; O -1.724 -0.931 -0.087; H -2.878 1.966 -0.431; H -4.595 1.570 -0.368; H -3.606 0.968 -1.701; H -2.457 0.863 2.382; H -2.928 -0.795 2.790; H -4.163 0.436 2.513; H -4.447 -1.975 -1.045; H -4.201 -2.615 0.583; H -5.454 -1.402 0.290"}}, {"species": "In(OSiMe3)2", "name": "bis(trimethylsiloxo)indium", "formula": "C6H18InO2Si2", "spin": "doublet", "⟨S²⟩_in_ωB97M-V": 0.754, "starts_relaxed": {"by the learned potential": 32, "by DFT, until clearly higher": 3}, "in_PBE0-D3(BJ)": {"bonds_to_the_centre": [{"ligand": "OSiMe3", "count": 2, "distances_Å": {"In–O": 1.99}, "bond_order": 0.81, "relaxed_force_constant_N_per_m": 262, "ligand's_intrinsic_charge_e": -0.48}], "angles_degrees": {"O–In–O": [111]}, "centre's_charge_e": {"intrinsic": 0.93, "Bader": 1.26}, "centre's_intrinsic_spin_population": 0.72, "dipole_moment_D": 1.91, "highest_filled_level_eV": -6.67, "orbital_gap_eV": 2.81, "zero_point_energy_kJ_per_mol": 601.4, "entropy_at_298_K_J_per_mol_K": 622, "strongest_harmonic_infrared_bands_[cm⁻¹,km/mol]": [[758, 87], [855, 331], [911, 895], [961, 347], [1269, 208]], "atoms_Å": "In 0.000 0.000 0.000; C 1.829 1.310 -3.176; Si 1.040 -0.386 -3.087; C -0.671 -0.294 -3.842; C 2.087 -1.637 -3.997; O 0.942 -0.880 -1.516; H 2.826 1.306 -2.727; H 1.930 1.649 -4.210; H 1.216 2.043 -2.645; H -1.283 0.437 -3.306; H -0.627 0.013 -4.890; H -1.175 -1.262 -3.796; H 1.636 -2.631 -3.946; H 3.086 -1.699 -3.560; H 2.193 -1.367 -5.051; C -2.541 3.881 -1.308; Si -1.853 2.848 0.089; C -3.252 2.135 1.110; C -0.765 3.900 1.191; O -0.970 1.643 -0.595; H -1.734 4.295 -1.916; H -3.176 3.277 -1.959; H -3.139 4.712 -0.925; H -3.871 2.925 1.542; H -3.898 1.500 0.499; H -2.869 1.529 1.937; H -0.359 3.315 2.020; H -1.322 4.736 1.619; H 0.076 4.312 0.627"}}, {"species": "OSiMe3", "name": "trimethylsiloxyl radical", "formula": "C3H9OSi", "smiles": "C[Si](C)(C)[O]", "spin": "doublet", "⟨S²⟩_in_ωB97M-V": 0.754}], "run_times": ["search over shapes, conformers and spins, with the learned potential OrbMol-v2, 3 runs (14 to 43 atoms): 21 to 683 s each on 4 vCPUs (AMD EPYC).", "PBE0-D3(BJ) relaxations and vibrations, in the DFT code, 2 runs (29 to 43 atoms): 803 to 1,137 s each on 16 vCPUs (AMD EPYC).", "single points in four functionals, with PBE0's charges and bond orders, in the DFT code, 2 runs (29 to 43 atoms): 127 to 368 s each on 16 vCPUs (AMD EPYC).", "PBE0-D3(BJ) relaxations and vibrations, in the DFT code (14 atoms): 65 s on 4 vCPUs (AMD EPYC).", "single points in four functionals, with PBE0's charges and bond orders, in the DFT code (14 atoms): 90 s on 4 vCPUs (AMD EPYC).", "PBE0 single points without and with spin–orbit coupling, in the DFT code (43 atoms): 50 s on 16 vCPUs (AMD EPYC).", "CCSD(T) in a triple-zeta basis, and MP2 in a quadruple-zeta one, in the DFT code, 2 runs (29 to 43 atoms): 131 to 187 s each on one H200.", "PBE0 single points without and with spin–orbit coupling, in the DFT code (29 atoms): 194 s on 8 vCPUs (AMD EPYC).", "PBE0 single points without and with spin–orbit coupling, in the DFT code (14 atoms): 49 s on 4 vCPUs (AMD EPYC).", "CCSD(T) in a triple-zeta basis, and MP2 in a quadruple-zeta one, in the DFT code (14 atoms): 172 s on 16 vCPUs (AMD EPYC).", "PBE0-D3(BJ) single points of the two unrelaxed fragments, in the DFT code (29 atoms): 22 s on 16 vCPUs (AMD EPYC)."]}